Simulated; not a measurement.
{"formula": "BiGaTeO6", "space_group": "P312", "property": "refractive index and optical absorption", "method": {"name": "r²SCAN with spin–orbit coupling, by independent particles, with the shift that would give HSE06's gap without the coupling, and without excitons, local fields or phonons", "program": "dft", "known_error": "In our tests it missed 15 measured gaps of compounds of Tl, Pb or Bi by 0.4 eV on average, mostly too low, and eight refractive indices were 4% too high."}, "notes": ["Each transition is smeared by 0.1 eV, which limits how well an onset is placed.", "The remaining notes are on the crystal's structure and ground state.", "With spin–orbit coupling a gap in r²SCAN is usually too narrow, so it needn't be nearer the real one than the gap without."], "structure": {"cell": {"a": 5.163, "c": 5.009}, "sites": [["Bi", "1a", 0, 0, 0], ["Ga", "1d", "1/3", "2/3", 0.5], ["Te", "1f", "2/3", "1/3", 0.5], ["O", "6l", 0.3741, 0.0074, 0.2854]], "relaxed_in": "r²SCAN", "starting_structure": "a calculated one from the Open Quantum Materials Database"}, "values": {"refractive_index_at_long_wavelengths": 2.15, "electronic_permittivity": 4.62, "refractive_index_at_589_nm": 2.24, "refractive_index_at_589_nm_by_polarisation": {"across c": 2.23, "along c": 2.26}, "birefringence_at_long_wavelengths": 0.019, "birefringence_at_589_nm": 0.028, "abbe_number": 16, "onset_of_direct_absorption_at_1_per_μm_eV": 3.16, "onset_above_band_gap_eV": 0.11, "onset_of_direct_absorption_at_10_per_μm_eV": 3.81, "direct_absorption_at_589_nm_per_μm": 0, "efficiency_of_an_ideal_solar_cell_0.5_μm_thick_by_direct_absorption_percent": 2.9}, "ground_state": {"method": "r²SCAN", "program": "dft", "energy_above_hull_meV_per_atom": 0, "magnetic_order": "none"}, "notes_on_the_results": {"notes": ["Every transition is moved up by 0.74 eV, which without the coupling would make the least direct gap 3.75 eV, as in HSE06. The coupling narrows r²SCAN's least direct gap by 0.66 eV, to 2.34 eV, which the shift makes 3.09 eV. It narrows r²SCAN's band gap by 0.53 eV, and the same change turns the 3.59 eV in HSE06 into 3.06 eV.", "Some polarisation reaches 1 per μm at 3.13 eV, and at 3.40 eV all of them do, a spread of 0.27 eV. By axis, it is first reached at 3.13 eV across c and 3.40 eV along c.", "Up to 10 eV, the mean ε₂, smoothed, has peaks of 3.6 at 4.7 eV, 4.3 at 5.7 eV, 3.6 at 7.8 eV and 3.3 at 9.4 eV.", "Sunlight (AM1.5G) offers 1.6 mA/cm² above the band gap of 3.06 eV, of which a film 500 nm thick on a mirror, with no reflection at its front, absorbs 1.2. With only the radiative loss of a perfect absorber with that gap, a film's efficiency would be 2.9%.", "Without the coupling, by the same functional and shift, absorption would reach 1 per μm at 3.78 eV, which is 0.19 eV above its band gap of 3.59 eV; the spread between polarisations would be 0.19 eV; the index at 589 nm would be 2.16; the Abbe number would be 22.9; a film's efficiency would be 0.3%.", "The remaining notes are on the crystal's structure and ground state.", "Without spin–orbit coupling, a wide gap in r²SCAN of an oxide of Bi is typically within about 10% of the measured edge of absorption."]}, "run_times": {"this_property": ["r²SCAN single point (9 atoms, 96 k-points): 8 s on 4 vCPUs (AMD EPYC).", "HSE06 single point with band energies (9 atoms, 96 k-points, bands at 3 k-points): 49 s on 16 vCPUs (AMD EPYC).", "r²SCAN+SOC single point with band energies (9 atoms, 96 k-points, with a search for the band edges): 23 s on 16 vCPUs (AMD EPYC).", "r²SCAN+SOC single point with independent-particle optics (9 atoms, 6×6×6 k-mesh, 18×18×18 k-mesh for the optics, 54 empty bands): 14 min on 16 vCPUs (Intel Xeon).", "r²SCAN single point with independent-particle optics (9 atoms, 6×6×6 k-mesh, 18×18×18 k-mesh for the optics, 27 empty bands): 76 s on 16 vCPUs (AMD EPYC).", "r²SCAN single point with independent-particle optics (9 atoms, 150 k-points, 27 empty bands): 84 s on 4 vCPUs (AMD EPYC).", "Together these used 4.4 vCPU-hours."]}}